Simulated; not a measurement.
{"formula": "YSc2Au4Si4", "space_group": "Immm", "property": "plasma frequency and Fermi velocity", "method": {"name": "r²SCAN", "program": "The DFT code and BoltzTraP2 26.3.1", "known_error": "In our tests on 28 metals, its plasma frequencies missed the measured ones by 13% in the median and were mostly too high, most of all in the magnets Fe and FeSn, at 1.7 and 2.6 times the measured."}, "notes": ["BoltzTraP2 interpolated the bands from 454 irreducible k-points. The sums over the Fermi surface are at 300 K, without spin–orbit coupling. The plasma frequency is Drude's, unscreened. All electrons are taken to have one mean free path λ, which isn't calculated. Correlations that make electrons heavier are left out."], "values": {"plasma_frequency_eV": 2.74, "rms_fermi_velocity_1e5_m_per_s": 4.94, "resistivity_times_mean_free_path_1e-16_ohm_m2": 35.6, "lowest_plasma_frequency_eV": 1.93, "highest_plasma_frequency_eV": 3.65, "resistivity_times_mean_free_path_along_best_axis_1e-16_ohm_m2": 22.6, "resistivity_times_mean_free_path_along_worst_axis_1e-16_ohm_m2": 67.4}, "structure": {"cell": {"a": 4.109, "b": 6.907, "c": 13.818}, "sites": [["Y", "2a", 0, 0, 0], ["Sc", "4j", 0.5, 0, 0.3787], ["Au", "8l", 0, 0.2964, 0.3341], ["Si", "4h", 0, 0.172, 0.5], ["Si", "4i", 0, 0, 0.221]], "relaxed_in": "r²SCAN", "starting_structure": "a calculated one from the Open Quantum Materials Database"}, "ground_state": {"method": "r²SCAN", "program": "dft", "energy_above_hull_meV_per_atom": 18, "magnetic_order": "none"}, "notes_on_the_results": {"notes": ["The plasma frequency is 3.65 eV along a, 2.35 along b and 1.93 along c, with a root mean square of 2.74. On their own k-mesh, these sums have 0.21 states per eV and atom at the Fermi level.", "The resistivity times λ is 22.6 × 10⁻¹⁶ Ω m² along a, 40.0 along b and 67.4 along c, with a harmonic mean of 35.6."]}, "run_times": {"this_property": ["r²SCAN single point with band energies, 5 runs (11 atoms, 240 k-points): from 11 s (bands at 77 k-points) to 23 s (bands at 320 k-points) on 16 vCPUs (AMD EPYC), summing to 82 s.", "BoltzTraP2, band interpolation and Boltzmann transport, 3 runs (11 atoms, 4 bands): from 4 s (77 irreducible k-points) to 4 s (454 irreducible k-points) on 4 vCPUs (AMD EPYC), summing to 12 s.", "Together these used 23 vCPU-minutes."]}}